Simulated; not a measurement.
{"formula": "La8Fe2Co", "space_group": "P-1", "property": "electric field gradients and quadrupole couplings", "method": {"name": "r²SCAN", "program": "dft", "known_error": "In our tests on 74 crystals, none a known magnet or with a U, 83 quadrupole couplings lay typically 10% from the measured ones, but small ones can be far off, and in four salts with nearly degenerate d orbitals Fe's Mössbauer splittings were mostly 1.6 to 3 times too large."}, "notes": ["The gradients are for atoms at rest. Vzz is the tensor's principal value of largest size. A coupling is the size of eQVzz/h, for the isotope's tabulated quadrupole moment Q (Stone, IAEA, INDC(NDS)-0833, 2021). A site's number counts its element's sites in the structure's order.", "The gradients are those of the magnetic state, whose order, uneven filling of the orbitals or slight distortion can give a site a gradient or an asymmetry that the structure's symmetry forbids. Where it makes a site's atoms differ, the largest is given. An NQR line leaves out the hyperfine field of that order, which would split it.", "The remaining notes are on the crystal's structure and ground state.", "r²SCAN puts the magnetic metals Cr, Fe and Co too low in energy beside many of their compounds, so one that has been made can seem unstable, most of all where that element is among its competing phases."], "caution": "Some of these results are doubtful; see the notes after them.", "structure": {"cell": {"a": 4.159, "b": 7.811, "c": 10.542, "alpha": 85.78, "beta": 88.06, "gamma": 83.11}, "sites": [["La", "2i", 0.0051, 0.0608, 0.724], ["La", "2i", 0.0526, 0.5157, 0.7811], ["La", "2i", 0.374, 0.2959, 0.4941], ["La", "2i", 0.4661, 0.7758, -0.0013], ["Fe", "2i", 0.3567, 0.6654, 0.3239], ["Co", "1a", 0, 0, 0]], "relaxed_in": "r²SCAN", "starting_structure": "a calculated one from the Alexandria database"}, "values": {"sites": {"La1": {"Vzz_1e21_V_per_m2": 12.5, "asymmetry": 0.49, "isotope": "139La", "quadrupole_coupling_size_MHz": 62.4, "highest_NQR_line_MHz": 13.0}, "La2": {"Vzz_1e21_V_per_m2": -7.4, "asymmetry": 0.5, "isotope": "139La", "quadrupole_coupling_size_MHz": 36.9, "highest_NQR_line_MHz": 7.7}, "La3": {"Vzz_1e21_V_per_m2": 19.5, "asymmetry": 0.6, "isotope": "139La", "quadrupole_coupling_size_MHz": 97.3, "highest_NQR_line_MHz": 20.1}, "La4": {"Vzz_1e21_V_per_m2": 12.6, "asymmetry": 0.81, "isotope": "139La", "quadrupole_coupling_size_MHz": 62.6, "highest_NQR_line_MHz": 12.5}, "Fe": {"Vzz_1e21_V_per_m2": -10.4, "asymmetry": 0.44}, "Co": {"Vzz_1e21_V_per_m2": 11.1, "asymmetry": 0.24, "Vzz_axis": "towards a neighbouring La", "isotope": "59Co", "quadrupole_coupling_size_MHz": 113, "highest_NQR_line_MHz": 24.0}}}, "ground_state": {"method": "r²SCAN", "program": "dft", "energy_above_hull_meV_per_atom": 189, "magnetic_order": "antiferromagnetic", "kind_of_order_is_decided_in_this_method": false}, "notes_on_the_results": {"notes": ["By Löwdin's projections, Co's d orbitals hold 7.96 electrons, and dxy + dx²−y² − (dxz + dyz)/2 − dz² is +0.05, with z along the axis of Vzz. These counts move charge from anions to cations, so they compare only between sites with like neighbours, and to about 0.03 electron. A positive imbalance makes Vzz more positive, but uneven p orbitals, which aren't counted, often outweigh it.", "At La1, La2, La3, La4 and Fe, a coarser mesh of k-points may change the gradient by up to a quarter, or by 0.04 × 10²¹ V/m² where it is small.", "Where the asymmetry is near 1, Vzz's sign and axis say little.", "The remaining notes are on the crystal's structure and ground state.", "The magnetic order is undecided, since the lowest states are too close to rank with confidence. DFT often gives a metal weak moments that the real one lacks, so this one's may not be real."]}, "run_times": {"this_property": ["r²SCAN single point with electric field gradients, 2 runs (22 atoms, spin-polarised): 3.4 min (144 k-points) and 11 min (320 k-points) on 16 vCPUs (AMD EPYC).", "r²SCAN single point (22 atoms, 144 k-points, spin-polarised): 5.8 min on 16 vCPUs (AMD EPYC).", "Together these used 5.4 vCPU-hours."]}}